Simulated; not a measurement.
{"formula": "ZnCoAl4O8", "space_group": "F-43m", "property": "electronic permittivity and Born charges", "method": {"name": "HSE06 perturbation theory, with the ions held, on the structure from r²SCAN+U (U = 2.3 eV on Co), in its magnetic order and averaged over that order's domains", "program": "dft", "known_error": "In our tests of HSE06 on 15 magnetic insulators, beside four in which it gave no value or didn't finish, the electronic permittivity was typically 6% from the measured one, and no crystal's mean error was much over 10%, except in two compounds of Eu, whose values were 20 and 51% too high."}, "notes": ["The indices and the reflectance, at normal incidence, hold well below the gap and above the vibrations, and the polarisability is by Clausius and Mossotti's relation.", "Tensors have x along a and y in the plane of a and b, and a Born tensor is that of the atom at its site's listed position, with a row for each direction of the field. An element's sites are numbered in the structure's order.", "The structure's stability wasn't tested in HSE06.", "The remaining notes are on the crystal's structure and ground state.", "In our tests on oxides, the gap in r²SCAN with a U missed measured ones by 0.5 eV on average, and was about as often too wide as too narrow.", "r²SCAN+U can choose the wrong magnetic order, or give one to a crystal that really has none."], "caution": "Some of these results are doubtful; see the notes after them.", "values": {"electronic_permittivity": 3.23, "refractive_index": 1.8, "principal_refractive_indices": [1.796, 1.796, 1.796], "birefringence": 0.0, "reflectance_below_the_gap": 0.081, "electronic_polarisability_Å3_per_formula_unit": 13.5, "electronic_permittivity_tensor": [[3.23, 0, 0], [0, 3.23, 0], [0, 0, 3.23]], "born_charges_e": [{"site": "Zn", "mean": 2.1}, {"site": "Co", "mean": 2.09}, {"site": "Al", "mean": 2.96, "tensor": [[2.96, 0.11, 0.11], [0.11, 2.96, 0.11], [0.11, 0.11, 2.96]]}, {"site": "O1", "mean": -2.01, "tensor": [[-2.01, -0.16, -0.16], [-0.16, -2.01, -0.16], [-0.16, -0.16, -2.01]]}, {"site": "O2", "mean": -2.0, "tensor": [[-2.0, -0.12, -0.12], [-0.12, -2.0, -0.12], [-0.12, -0.12, -2.0]]}]}, "structure": {"cell": {"a": 8.093}, "sites": [["Zn", "4a", 0, 0, 0], ["Co", "4c", 0.25, 0.25, 0.25], ["Al", "16e", 0.6249, 0.6249, 0.6249], ["O", "16e", 0.3896, 0.3896, 0.3896], ["O", "16e", 0.8608, 0.8608, 0.8608]], "relaxed_in": "r²SCAN+U (U = 2.3 eV on Co)", "starting_structure": "a calculated one, made by putting other elements into a structure from the Materials Project or the Crystallography Open Database and relaxing it with the learned potential PET-OMat"}, "ground_state": {"method": "r²SCAN+U", "program": "dft", "energy_above_hull_meV_per_atom": 1, "magnetic_order": "antiferromagnetic"}, "notes_on_the_results": {"notes": ["Those differ slightly, which adds to the error of any difference between the runs, and can by itself fail a check.", "The field's k-mesh was a little too coarse. So HSE06's response is corrected by half of the change that PBEsol+U shows from that mesh to a converged one, since HSE06's electronic permittivity changed by about that share in our tests. Uncorrected, the mean electronic permittivity is 3.19."]}, "run_times": {"this_property": ["HSE06 single point (28 atoms, 8 k-points, spin-polarised): 72 s on 16 vCPUs (AMD EPYC).", "HSE06 DFPT permittivity and Born charges with their ground state (28 atoms, 8 k-points, spin-polarised): 11 min on 16 vCPUs (AMD EPYC).", "PBEsol+U single point, 2 runs (28 atoms, 36 k-points, spin-polarised): 19 to 22 s each on 4 vCPUs (Intel Xeon).", "PBEsol+U search for the lowest filling of the orbitals (28 atoms, 8 k-points, spin-polarised, light settings): 24 s on 4 vCPUs (AMD EPYC 7R43).", "PBEsol+U single point (28 atoms, 150 k-points, spin-polarised): 24 s on 4 vCPUs (AMD EPYC).", "PBEsol+U single point with band energies, 3 runs (28 atoms, 150 k-points, spin-polarised): from 16 s (bands at 12 k-points) to 44 s (bands at 66 k-points) on 16 vCPUs (AMD EPYC), summing to 77 s.", "PBEsol+U DFPT permittivity and Born charges with their ground state (28 atoms, 8 k-points, spin-polarised): 90 s on 4 vCPUs (AMD EPYC).", "PBEsol+U DFPT permittivity and Born charges with their ground state (28 atoms, 36 k-points, further k-points of its own for the field's response, spin-polarised): 23 s on 16 vCPUs (AMD EPYC).", "Together these used 3.8 vCPU-hours."]}}